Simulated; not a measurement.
{"formula": "Be2B", "space_group": "Fm-3m", "property": "the elastic constants, and the bulk, shear and Young's moduli, in a hybrid", "method": {"name": "small strains in a hybrid, starting from the crystal as relaxed in r²SCAN0", "program": "dft", "run_in": "r²SCAN0", "as_run": ["The DFT code strained the relaxed crystal in r²SCAN0. Its stresses are corrected for a coarse k-mesh by runs of r²SCAN. r²SCAN has next to no gap there, so that correction is rough. With unscreened exchange a metal's shear constants may be further off."], "in_general": "The crystal is strained slightly along each independent direction, in the hybrid that relaxed it and its own magnetic order. Each cell's atoms are relaxed on a coarse k-mesh, and r²SCAN's change of stress on a fine one corrects for that, except in a magnetic or correlated insulator, or where a strain nearly closes r²SCAN's gap. The moduli are Hill's means at 0 K. The DFT code relaxes the crystal and each strained cell's atoms, and gives the stresses. Our own scripts combine them and fit the constants."}, "caution": "Some of these results are doubtful; see the notes after them.", "structure": {"cell": {"a": 4.561}, "sites": [["Be", "8c", 0.25, 0.25, 0.25], ["B", "4a", 0, 0, 0]], "relaxed_in": "r²SCAN0", "starting_structure": "a measured one from the Crystallography Open Database"}, "values": {"bulk_modulus_in_GPa": 151, "shear_modulus_in_GPa": 104, "Young's_modulus_in_GPa": 253}, "notes_on_the_results": {"notes": ["The DFT code strained the relaxed crystal in r²SCAN0. Its stresses are corrected for a coarse k-mesh by runs of r²SCAN. r²SCAN has next to no gap there, so that correction is rough. With unscreened exchange a metal's shear constants may be further off.", "Elastic constants in GPa (atoms relaxed under strains of about 2%): C₁₁ = 246, C₁₂ = 104, C₄₄ = 134.", "A polycrystal, by Hill's mean: bulk modulus 151 GPa, shear modulus 104 GPa, Young's modulus 253 GPa, Poisson's ratio 0.22.", "With 1,331 k-points on the coarse mesh in place of 1,000, the bulk and shear moduli are 152 and 93.3 GPa, and single strains' stiffnesses move by up to 20%.", "Held at the hybrid's lattice and not its own, and with its atoms relaxed, r²SCAN gives a bulk modulus of 151 GPa and a shear modulus of 121 GPa."], "on_the_method": {"caveats": ["With 1,331 k-points on the coarse mesh in place of 1,000, the bulk and shear moduli are 152 and 93.3 GPa, and single strains' stiffnesses move by up to 20%."]}}, "run_times": {"this_calculation": ["r²SCAN relaxation in a fixed cell for the elastic constants (3 atoms, 23×23×23 k-mesh, 1 step): 4 s on 4 vCPUs (AMD EPYC).", "r²SCAN relaxation in a fixed cell for the elastic constants, 2 runs (3 atoms, 23×23×23 k-mesh, 3 steps): 6 to 13 s each on 16 vCPUs (AMD EPYC).", "r²SCAN0 relaxation in a fixed cell for the elastic constants, 2 runs (3 atoms, 10×10×10 k-mesh): 41 s (3 steps) and 57 s (5 steps) on 16 vCPUs (Intel Xeon).", "r²SCAN single point for the elastic constants, 6 runs (3 atoms): from 1 s (10×10×10 k-mesh) to 9 s (23×23×23 k-mesh) on 4 vCPUs, summing to 24 s.", "r²SCAN0 single point for the elastic constants, 2 runs (3 atoms, 11×11×11 k-mesh): 22 to 42 s each on 16 vCPUs.", "Together these used 50 vCPU-minutes."]}}